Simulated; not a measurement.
{"formula": "TiC", "space_group": "Fm-3m", "property": "phonon-limited electrical resistivity", "method": {"name": "Harmonic phonons and their coupling to the electrons by linear response in r²SCAN, without spin–orbit coupling, and then the Boltzmann equation, whose result our own script scales to the converged plasma energy", "program": "dft", "known_error": "In our tests it gave 0.35 to 1.6 times the measured resistivities of 37 compounds, and typically 0.85 times."}, "notes": ["The mesh of phonons stands for a supercell 15 Å wide. The electrons' smearing of 0.4 eV, with which the phonons were calculated, can hide a weak charge-density wave.", "The wire is a square one, whose walls scatter every electron diffusely.", "In our tests on 20 superconductors, λ in r²SCAN was typically 1.5 times the value inferred from experiment."], "caution": "Some of these results are doubtful; see the notes after them.", "values": {"resistivity_300K_microohm_cm": 12, "resistivity_rise_300K_percent_per_K": 0.56, "resistivity_77K_microohm_cm": 0.4, "resistivity_of_8nm_wire_along_best_of_three_axes_300K_microohm_cm": 32, "current_weighted_mean_free_path_300K_nm": 23, "drude_lifetime_300K_fs": 29, "electronic_thermal_conductivity_by_wiedemann_franz_300K_W_per_m_K": 63, "plasma_energy_eV": 3.8, "root_mean_square_fermi_speed_1e6_m_per_s": 0.67, "states_of_both_spins_at_fermi_level_per_eV_per_atom": 0.12, "electron_phonon_coupling_lambda": 0.21, "transport_electron_phonon_coupling": 0.22, "phonon_energy_below_which_half_of_the_transport_coupling_lies_meV": 64}, "measured": ["Measured: resistivity 52 μΩ cm (NaCl type, 298 K).", "Measured: resistivity 50 μΩ cm (293 K, density 4.5 g/cm3).", "Measured: resistivity 70 μΩ cm (ceramic, 293 K)."], "structure": {"cell": {"a": 4.328}, "sites": [["Ti", "4a", 0, 0, 0], ["C", "4b", 0.5, 0.5, 0.5]], "relaxed_in": "r²SCAN", "starting_structure": "a measured one from the Crystallography Open Database"}, "ground_state": {"method": "r²SCAN", "program": "dft", "energy_above_hull_meV_per_atom": 0, "magnetic_order": "none"}, "notes_on_the_results": {"notes": ["In μΩ cm, the resistivity is 1207 times the transport coupling, λ_tr, over the square of the plasma energy in eV, times 0.69 for how fully 300 K excites the phonons, and times 0.92 for the rest: the current favours the states that scatter least, and the bands change within kT of the Fermi level. The rise with temperature and the value at 77 K are by Ziman's formula, which at 77 K lay 10 to 80% above the full Boltzmann equation in our tests.", "The mean free path isn't scaled to the converged plasma energy, and its convergence with the mesh for the Fermi surface wasn't checked. With an eighth of the points on the mesh for the Fermi surface, the resistivity comes out 3% lower, and the wire's differs by 15%. The full mesh's density of states is within 3% of the converged one. The phonons' own mesh wasn't refined. The phonons were calculated directly at none of the wavevectors that would double the primitive cell, so an instability there could be missed."]}, "run_times": {"this_property": ["r²SCAN single point (2 atoms, 432 k-points): 2 s on 4 vCPUs (Intel Xeon).", "r²SCAN relaxation, 2 runs (2 atoms): 7 s (16×16×16 k-mesh, 3 steps) and 13 s (22×22×22 k-mesh, 2 steps) on 4 vCPUs (Intel Xeon).", "r²SCAN DFPT electron–phonon coupling with its ground state, Boltzmann resistivity and Eliashberg equations (2 atoms, 15×15×15 k-mesh, 5×5×5 q-mesh, 38×38×38 fine k- and q-mesh): 8.8 min on 16 vCPUs (AMD EPYC).", "Together these used 2.4 vCPU-hours."]}}